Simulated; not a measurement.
{"formula": "CuScS2", "space_group": "P2/m", "property": "band gap under pressure", "method": {"name": "r²SCAN, from cells of slightly less and more volume with the shape and atoms relaxed, at 0 K", "program": "dft", "known_error": "In our tests of r²SCAN on nine mostly stiff crystals without moments, the gap's dE/d ln V was on average 1.0 eV from the measured one and its dE/dP 7 meV per GPa, though a soft crystal's error per GPa can be many times that."}, "notes": ["The remaining notes are on the crystal's structure and ground state.", "r²SCAN puts Cu's and Ag's filled d levels too high, so such a compound's gap is typically 0.6 to 1.1 eV too narrow, and can close."], "caution": "Some of these results are doubtful; see the notes after them.", "values": {"gap_slope_with_pressure_meV_per_GPa": -30.6, "gap_slope_with_log_volume_eV": 2.41, "least_direct_gap_slope_with_log_volume_eV": 0.51, "hydrostatic_bulk_modulus_GPa": 78.9}, "structure": {"cell": {"a": 6.049, "b": 3.728, "c": 6.44, "beta": 90.01}, "sites": [["Cu", "2m", 0.3839, 0, 0.3239], ["Sc", "1a", 0, 0, 0], ["Sc", "1f", 0, 0.5, 0.5], ["S", "2m", 0.238, 0, 0.667], ["S", "2n", 0.2416, 0.5, 0.165]], "relaxed_in": "r²SCAN", "starting_structure": "a calculated one from the Alexandria database"}, "ground_state": {"method": "r²SCAN", "program": "dft", "energy_above_hull_meV_per_atom": 0, "band_gap_eV": 0.9, "magnetic_order": "none"}, "notes_on_the_results": {"notes": ["With 2% less and more volume (steps of 0.02 in ln V), and the shape and atoms relaxed, the pressure changes by +1.65 and −1.51 GPa, which is a bulk modulus of 78.9 GPa. Each 1% of volume changes a by 0.33%, b by 0.29% and c by 0.37%, and the angles too.", "The r²SCAN gap changes by −51 meV when squeezed and by +46 meV when stretched, so dE/d ln V is 2.41 eV and dE/dP is −30.6 meV per GPa.", "The least direct gap changes by −14 meV when squeezed and by +7 meV when stretched, so its dE/d ln V is 0.51 eV and its dE/dP is −6.5 meV per GPa. The two sides differ, so that slope is rough.", "A slope of under 1 eV in the volume is within the method's error, so even its sign is unsure."]}, "run_times": {"this_property": ["r²SCAN relaxation in a fixed cell, 7 runs (8 atoms, 240 k-points): from 6 s (4 steps) to 13 s (3 steps) on 16 vCPUs, summing to 56 s.", "r²SCAN single point with band energies, 3 runs (8 atoms, 168 k-points, bands at 46 k-points): 14 to 15 s each on 4 vCPUs (Intel Xeon), summing to 43 s.", "Together these used 18 vCPU-minutes."]}}